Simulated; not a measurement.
{"formula": "Gd3UO4Br4", "space_group": "Amm2", "property": "one free layer's structure and bands, and the energy to peel it off the crystal", "method": {"name": "r²SCAN+rVV10, with HSE06 for the gap that is marked so", "program": "dft", "known_error": "Layers with moments or a Hubbard U are all but untested against measurement, and in our tests of r²SCAN+rVV10 on others its exfoliation energies lay within the wide scatter of measurements for three crystals and 35% under the one measurement for a fourth, the gaps of 11 monolayers were on average a fifth narrower than tunnelling spectra give on a substrate (which itself narrows them), and the ionisation energies of three dichalcogenides were within 0.15 eV of the usual values on a substrate, so that with the narrow gaps their affinities came out 0.4 to 0.6 eV too large, while wide-gap BN's ionisation energy was 1.5 eV too small. Those tests were all without HSE06."}, "notes": ["The gap is called direct or indirect in the zone of the layer's magnetic cell.", "The f electrons may fill other orbitals in each run in HSE06 or with spin–orbit coupling, which isn't checked, so those gaps are less sure.", "The layer is polar, so its ionisation energies and affinities are for its lower face and then its upper one, by the heights in its structure.", "The layer's other figures leave out spin–orbit coupling.", "The free layer keeps the order of spins that it has within the crystal, and no other was tried.", "The shortest contact between the crystal's layers is Br–Br.", "The layer was relaxed with about 14 Å of vacuum between its images, keeping its symmetry, and wasn't tested for distortions or unstable vibrations. Its cell is converged to about 0.3% by its stress, with any steps made between relaxations in fixed cells.", "The space group and the ground state are the bulk crystal's, as are the sizes of the errors in the later notes, though their warnings about the method hold for the layer too.", "The remaining notes are on the crystal's structure and ground state.", "A partly filled 5f shell has several states in r²SCAN, and a calculation can end in one that is up to 0.1 eV per atom above the lowest, with another gap and another ranking of the magnetic orders.", "The ground state's moments on uranium are the spins alone, without the orbital moments that spin–orbit coupling brings. The real moments on uranium, and their order, may be quite different, or they may vanish.", "r²SCAN puts the filled 5f levels of uranium too high and the empty ones too low, so the real gap may be much wider than r²SCAN's, as it was by 1.5 to 2 eV in our tests of three dioxides.", "The ground state's two gaps alone don't show whether spin–orbit coupling has inverted the bands.", "With spin–orbit coupling a gap in r²SCAN+rVV10 is usually too narrow, unless the bands are inverted, so it needn't be nearer the real one than the gap without.", "r²SCAN+rVV10 can choose the wrong magnetic order, or give one to a crystal that really has none."], "caution": "Some of these results are doubtful; see the notes after them.", "structure": {"free_layer": {"layer_group_in_its_standard_setting": "pmm2", "cell": {"a": 7.722, "b": 7.789, "gamma": 90.0}, "columns": ["element", "x", "y", "height_Å", "moment_within_its_sphere_μB"], "atoms": [["Gd", 0.2501, 0.0, -1.164, 6.83], ["Gd", 0.7501, 0.0, -1.164, -6.83], ["Gd", 0.0002, 0.2484, 1.182, -6.84], ["Gd", 0.0002, 0.7516, 1.182, -6.84], ["Gd", 0.5002, 0.2484, 1.182, 6.84], ["Gd", 0.5002, 0.7516, 1.182, 6.84], ["U", 0.25, 0.5, -1.266, -2.25], ["U", 0.75, 0.5, -1.266, 2.25], ["O", 0.0001, 0.5, 0.006, 0.01], ["O", 0.5, 0.5, 0.006, -0.01], ["O", 0.2504, 0.2488, 0.017, 0.0], ["O", 0.2504, 0.7512, 0.017, 0.0], ["O", 0.7504, 0.2488, 0.017, 0.0], ["O", 0.7504, 0.7512, 0.017, 0.0], ["O", 0.0003, 0.0, 0.025, 0.01], ["O", 0.5003, 0.0, 0.025, -0.01], ["Br", 0.0002, 0.2397, -2.817, 0.0], ["Br", 0.0002, 0.7603, -2.817, 0.0], ["Br", 0.5002, 0.2397, -2.817, 0.0], ["Br", 0.5002, 0.7603, -2.817, 0.0], ["Br", 0.2501, 0.5, 2.8, 0.0], ["Br", 0.7501, 0.5, 2.8, 0.0], ["Br", 0.2503, 0.0, 2.817, 0.0], ["Br", 0.7503, 0.0, 2.817, 0.0]], "relaxed_in": "r²SCAN+rVV10"}, "bulk_crystal": {"cell": {"a": 3.898, "b": 7.866, "c": 15.803}, "sites": [["Gd", "2a", 0, 0, 0], ["Gd", "4e", 0.5, 0.2492, 0.1461], ["U", "2a", 0, 0, 0.4922], ["O", "2b", 0.5, 0, 0.0747], ["O", "2b", 0.5, 0, 0.5715], ["O", "4d", 0, 0.2511, 0.5731], ["Br", "2a", 0, 0, 0.2477], ["Br", "2a", 0, 0, 0.7428], ["Br", "4e", 0.5, 0.2386, 0.899]], "relaxed_in": "r²SCAN+rVV10", "starting_structure": "a calculated one, made by putting other elements into a structure from the Materials Project or the Crystallography Open Database and relaxing it with the learned potential PET-OMat"}}, "values": {"exfoliation_energy_meV_per_Å2": 20.2, "exfoliation_energy_meV_per_atom": 52, "layer_band_gap_eV": 0.78, "layer_gap_is_direct": null, "layer_least_direct_gap_eV": 0.84, "layer_least_direct_gap_at": "S", "layer_band_gap_hse06_eV": 2.27, "layer_band_gap_with_spin_orbit_eV": 0.57, "layer_ionisation_energy_eV": [3.77, 3.72], "layer_electron_affinity_eV": [3.0, 2.94], "layer_step_in_vacuum_level_eV": 0.05, "layer_magnetic_order": "antiferromagnetic", "layer_thickness_between_outermost_nuclei_Å": 5.63, "layer_strain_when_freed_percent": {"least": -1.0, "greatest": -0.9}, "layer_spacing_in_the_crystal_Å": 7.9, "shortest_contact_between_layers_Å": 3.66}, "ground_state": {"method": "r²SCAN+rVV10", "program": "dft", "energy_above_hull_meV_per_atom": 1, "magnetic_order": "antiferromagnetic", "kind_of_order_is_decided_in_this_method": false}, "notes_on_the_results": {"notes": ["The layer's gap comes out indirect, with its valence top at S and its conduction bottom at Γ, but by under 0.1 eV, too little for the method to settle.", "In HSE06, by the DFT code, at the same positions and without spin–orbit coupling or a dipole correction, the layer's gap is 2.27 eV. The crystal's gap in HSE06 is 2.13 eV.", "In the DFT code's r²SCAN+rVV10, with no dipole correction, the layer's gap is 0.57 eV with spin–orbit coupling and 0.78 eV without. The run with it was started with the spins along the layer's normal.", "The cell given is the layer's magnetic one, with 2 times the area of its chemical cell.", "The free layer was relaxed, and its bands calculated, starting from the f orbitals that Gd and U fill in the crystal. No f orbital's occupation in the relaxed layer differs from the crystal's by more than 0.07 electrons, once any turn of the ion's bonds is allowed for. Such a filling can distort the layer slightly from the symmetry that is given. Some of the runs have a Hubbard U of 10⁻⁶ eV, which only makes the DFT code report those occupations.", "The remaining notes are on the crystal's structure and ground state.", "In rougher runs, whose k-points may differ, another magnetic order has nearly the lowest one's energy, and a gap in r²SCAN+rVV10 that is about 0.4 eV narrower."]}, "run_times": {"this_property": ["r²SCAN+rVV10 single point, 9 runs (24 atoms, spin-polarised): from 7.5 min (12 k-points, cell with vacuum) to 18 min (80 k-points) on 16 vCPUs, summing to 95 min.", "r²SCAN+rVV10 relaxation in a fixed cell, 4 runs (24 atoms, 16 k-points, spin-polarised, cell with vacuum): from 9.3 min (6 steps) to 29 min (5 steps) on 16 vCPUs (Intel Xeon), summing to 64 min.", "r²SCAN+rVV10 single point with band energies, 4 runs (24 atoms, 16 k-points, spin-polarised, cell with vacuum): from 5.0 min (bands at 31 k-points) to 21 min (bands at 57 k-points) on 16 vCPUs (Intel Xeon), summing to 51 min.", "HSE06 single point with band energies, with its SCF unconverged (24 atoms, 9 k-points, bands at 2 k-points, spin-polarised, cell with vacuum): 5.8 min on 32 vCPUs (Intel Xeon).", "HSE06 single point with band energies, 2 runs (24 atoms, 9 k-points, bands at 2 k-points, spin-polarised, cell with vacuum): 37 to 54 min each on 32 vCPUs (Intel Xeon).", "HSE06 single point with band energies, 2 runs (24 atoms, 18 k-points, bands at 2 k-points, spin-polarised): 14 to 20 min each on 16 vCPUs (AMD EPYC).", "PBEsol+U single point, 2 runs (24 atoms, 4 k-points, spin-polarised, cell with vacuum): 16 s to 8.0 min each on 16 vCPUs (Intel Xeon).", "PBEsol+U single point, 2 runs (24 atoms, 6 k-points, spin-polarised): 26 s to 6.0 min each on 4 vCPUs (Intel Xeon).", "PBEsol+U search for the lowest filling of the orbitals (24 atoms, 4 k-points, spin-polarised, cell with vacuum, light settings): 8.0 min on 16 vCPUs (Intel Xeon).", "PBEsol+U search for the lowest filling of the orbitals (24 atoms, 6 k-points, spin-polarised, light settings): 6.2 min on 4 vCPUs (Intel Xeon).", "r²SCAN+rVV10+SOC single point with band energies, 2 runs (24 atoms, 12 k-points, cell with vacuum): 27 min (bands at 13 k-points) and 46 min (with a search for the band edges over many further k-points) on 32 vCPUs (Intel Xeon).", "Together these used 160 vCPU-hours."]}}